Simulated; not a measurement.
{"formula": "CsNaV2Br8", "space_group": "R-3", "property": "magnetic ground state among collinear orders", "method": {"name": "r²SCAN+U+rVV10 (U = 1 eV on V)", "program": "dft", "known_error": "On oxides and halides with a U in our tests, it told rightly whether a magnet has a net moment or is an antiferromagnet in 158 of 184, missed measured ordered moments by 0.3 μB on average, and gave an order to 10 of 11 that really have none. Its competing phases and elements may have used any of our builds. Put on one zero, their energies agreed within 0.13 meV per atom in nine of ten, but about one magnetic run in fifty ended in another state."}, "notes": ["The moments are spins alone, and a site's is that within a sphere whose radius is about 0.4 of its atom's shortest bond.", "In our tests on five chlorides and bromides, the gap in r²SCAN with a U was up to 1.5 eV too narrow."], "caution": "Some of these results are doubtful; see the notes after them.", "structure": {"cell": {"a": 6.86, "c": 29.091}, "sites": [["Cs", "3a", 0, 0, 0], ["Na", "3b", 0, 0, 0.5], ["V", "6c", 0, 0, 0.2499], ["Br", "6c", 0, 0, 0.3316], ["Br", "18f", -0.0083, 0.3444, 0.441]], "relaxed_in": "r²SCAN+U+rVV10 (U = 1 eV on V)", "starting_structure": "a calculated one from the Alexandria database"}, "values": {"magnetic_order": "ferromagnetic", "kind_of_order_is_decided_in_this_method": false, "net_moment_μB_per_formula_unit": 4.0, "magnetisation_T": 0.12, "site_moments_μB": {"V": 1.76}, "list_of_orders": [{"order": "parallel spins", "energy_meV_per_magnetic_atom": 0}, {"order": "spins opposed in half of the V–V pairs at 6.26 Å and none at 6.86 Å", "energy_meV_per_magnetic_atom": 0.1}, {"order": "spins opposed in all of the V–V pairs at 6.26 Å and none at 6.86 Å", "energy_meV_per_magnetic_atom": 0.3}, {"order": "spins opposed in 1/3 of the V–V pairs at 6.26 Å and 2/3 at 6.86 Å", "energy_meV_per_magnetic_atom": 0.6}]}, "ground_state": {"method": "r²SCAN+U+rVV10", "program": "dft", "energy_above_hull_meV_per_atom": 81}, "notes_on_the_results": {"notes": ["By their coarse meshes of k-points, the list's energies can be several meV off.", "The lowest orders that were compared lie within 1 meV per magnetic atom of each other, so in this method the crystal would order only below about 10 K, if at all, unless other pairs of spins couple more strongly.", "The magnetic order is undecided, since the lowest states are too close to rank with confidence. One of them has opposed spins and no net moment, and the values are for another.", "This is the lowest state found from nine collinear starts. The list's distances and energies, per V, are from rougher runs with fewer k-points, on the structure relaxed from parallel spins. With the full k-points, and relaxed only where that promised a gain, the best other state lies 0.1 meV per V higher. The gap depends on the order: in r²SCAN+U+rVV10 and on the same k-points, another state, with opposed spins and no net moment, has a gap that is 0.06 eV wider. In the rougher runs, an opposed order at +0.3 meV per V has a gap in r²SCAN+U+rVV10 that is 0.12 eV wider than parallel spins'. The list leaves out further states, from +0.7 up.", "The electrons with a U may settle in several states, and this is the lowest that a search found in this cell."]}}